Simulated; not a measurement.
{"formula": "Fe3OF5", "space_group": "P1", "property": "effective masses", "method": {"name": "r²SCAN+U without spin–orbit coupling or phonons, as the bare bands' conductivity masses, averaged over each edge's carriers at 300 K", "program": "The DFT code and BoltzTraP2 26.3.1"}, "notes": ["A carrier's mass is the harmonic mean over directions.", "The distance to the next band is the least at one k-point, among the states within 0.1 eV of the edge.", "A density-of-states mass is that of one band with both spins which would hold as many carriers.", "The moments are held in their order, which a real crystal may have lost at 300 K. Another order, even of nearly the same energy, can halve or double a heavy mass.", "Values are capped at 50 mₑ. A heavier mass is only rough, and the interpolation's noise can make it far too light.", "These masses can depend strongly on the U, and with the same U two codes differed by a quarter in one of our tests. Real carriers in such a crystal may hop as small polarons, which are left out.", "Coordinates of k are in the reciprocal axes of the conventional cell.", "The remaining notes are on the crystal's structure and ground state.", "In our tests on five chlorides and bromides, the gap in r²SCAN with a U was up to 1.5 eV too narrow. We have tested no fluoride, whose gap may be several eV too narrow.", "r²SCAN+U can choose the wrong magnetic order, or give one to a crystal that really has none."], "caution": "Some of these results are doubtful; see the notes after them.", "values": {"electron_mass_mₑ": "over 50", "electron_masses_by_direction_mₑ": {"at 16° from b": 40, "at 16° from a": "over 50", "normal to the ab plane": "over 50"}, "electron_density_of_states_mass_mₑ": 13, "effective_density_of_conduction_states_at_300_K_per_cm3": 1.2e+21, "conduction_bottom_at": "zone-boundary point k = (0.5, 0, 0)", "distance_to_the_next_conduction_band_of_its_spin_eV": 0.1, "distance_to_the_conduction_bottom_of_the_other_spin_eV": 0.63, "hole_mass_mₑ": "over 50", "hole_masses_by_direction_mₑ": {"at 12° from [110]": 41, "at 6° from [1−1−1]": "over 50", "at 3° from [1−11]": "over 50"}, "hole_density_of_states_mass_mₑ": 19, "effective_density_of_valence_states_at_300_K_per_cm3": 2e+21, "valence_top_at": "zone-boundary point k = (0.5, 0.5, −0.5)", "distance_to_the_next_valence_band_of_its_spin_eV": 0.12, "distance_to_the_valence_top_of_the_other_spin_eV": 0.04}, "structure": {"cell": {"a": 4.697, "b": 5.684, "c": 7.961, "alpha": 91.7, "beta": 90.36, "gamma": 90.05}, "sites": [["Fe", "1a", 0, 0, 0], ["Fe", "1a", 0.0093, 0.6822, 0.6903], ["Fe", "1a", 0.4446, 0.5207, 0.0205], ["Fe", "1a", 0.4815, 0.8362, 0.3348], ["Fe", "1a", 0.4958, 0.1898, 0.665], ["Fe", "1a", 0.9914, 0.3646, 0.3259], ["O", "1a", 0.2008, 0.7075, 0.8915], ["O", "1a", 0.2903, 0.5424, 0.2316], ["F", "1a", 0.1818, 0.0434, 0.2363], ["F", "1a", 0.1816, 0.3962, 0.5835], ["F", "1a", 0.2754, 0.8891, 0.5708], ["F", "1a", 0.2944, 0.2201, 0.9048], ["F", "1a", 0.6881, 0.1575, 0.4308], ["F", "1a", 0.6919, 0.8, 0.0929], ["F", "1a", 0.6956, 0.4874, 0.775], ["F", "1a", 0.7748, 0.3083, 0.0873], ["F", "1a", 0.7914, 0.6632, 0.4623], ["F", "1a", 0.7918, 0.9746, 0.7558]], "relaxed_in": "r²SCAN+U (U = 2.5 eV on Fe)", "starting_structure": "a calculated one from the Alexandria database"}, "ground_state": {"method": "r²SCAN+U", "program": "dft", "energy_above_hull_meV_per_atom": 37, "magnetic_order": "ferrimagnetic"}, "notes_on_the_results": {"notes": ["Electrons, whose edge lies at the zone-boundary point k = (0.5, 0, 0): 40.4 mₑ at 16° from b, 52 at 16° from a and 3600 normal to the ab plane, with a harmonic mean of 68. Their density-of-states mass, that of one band with both spins which would hold as many carriers as all their valleys do, is 13.1 mₑ. At the edge's own wavevector, the next band of its spin lies 0.18 eV higher. Among the states within 0.1 eV of the edge, that vertical distance falls to about 0.10 eV. The other spin's edge lies about 0.63 eV higher.", "Holes, whose edge lies at the zone-boundary point k = (0.5, 0.5, −0.5): 40.7 mₑ at 12° from [110], 110 at 6° from [1−1−1] and 260 at 3° from [1−11], with a harmonic mean of 81. Their density-of-states mass, that of one band with both spins which would hold as many carriers as all their valleys do, is 18.7 mₑ. At the edge's own wavevector, the next band of its spin lies 0.52 eV lower. Among the states within 0.1 eV of the edge, that vertical distance falls to about 0.12 eV. The other spin's edge lies about 0.04 eV lower.", "The remaining notes are on the crystal's structure and ground state.", "Another structure of this formula, one from the Materials Project in space group C2/m, lies 23 meV per atom below the crystal."], "on_the_method": {"known_error": "We have no test on magnets or on bands as narrow as its electrons' and holes', whose masses depend strongly on the functional and the U, and whose real carriers often hop as small polarons."}}, "run_times": {"this_property": ["r²SCAN+U single point with band energies, 4 runs (18 atoms, 196 k-points, spin-polarised): from 86 s (bands at 40 k-points) to 3.1 min (bands at 320 k-points) on 16 vCPUs (Intel Xeon), summing to 8.8 min.", "BoltzTraP2, band interpolation and Boltzmann transport (18 atoms, 6 bands, 122 irreducible k-points): 4 s on 4 vCPUs (AMD EPYC).", "Together these used 2.4 vCPU-hours."]}}